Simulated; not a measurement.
{"formula": "Cs5AmO6", "space_group": "C2/m", "property": "relaxed structure and formation energy", "method": {"name": "r²SCAN", "program": "dft", "known_error": "On compounds of Pa to Cm in our tests, with or without rVV10, it missed over 50 measured formation enthalpies by 0.07 to 0.08 eV per atom and 147 volumes by 2.2% on average."}, "notes": ["DFT took every step of the relaxation. No distortion of lower symmetry was looked for, except any that an order of spins or orbitals brings, so the crystal may be unstable against one.", "The values with spin–orbit coupling rest on a further run, with no atom moved and the spins started along c. All the others leave it out. With Pa to Cm we haven't tested the coupling's effect on the formation energy against measurement, and it can differ much between functionals and between programs.", "The hull is built from a list of measured and predicted phases of these elements, in the same method. Most of those were relaxed by a learned potential and then loosely by DFT, which in a few left the potential's cell as it was.", "In our tests the cohesive energies of Th to Cm missed by up to 1 eV per atom.", "The density takes Am's mass number as 243.", "A label such as Cs1 counts that element's sites, in the structure's order.", "The formation energy is relative to bcc Cs, distorted double hcp Am (antiferromagnetic in r²SCAN, unlike the real metal) and O₂ molecules.", "Our list of phases has no other structure of this formula, so none was compared.", "Nearly all the compounds of Am from which the hull is built are copies of like elements' compounds, so a missing competing phase is likelier than usual.", "A partly filled 5f shell has several states in r²SCAN, and a calculation can end in one that is up to 0.1 eV per atom above the lowest, with another gap and another ranking of the magnetic orders. In our tests against measurement, r²SCAN bound trivalent americium too weakly, by about 0.8 eV for each Am atom, and tetravalent by 0.4. So it can make americium divalent where it really isn't.", "The moments on americium are the spins alone, without the orbital moment, which opposes the spin and is usually as large or larger. The real moments on americium, and their order, may be quite different, or they may vanish.", "Americium has no stable isotope, so this crystal is radioactive.", "r²SCAN can choose the wrong magnetic order, or give one to a crystal that really has none."], "caution": "Some of these results are doubtful; see the notes after them.", "structure": {"cell": {"a": 7.108, "b": 12.308, "c": 6.861, "beta": 109.79}, "sites": [["Cs", "2a", 0, 0, 0], ["Cs", "4g", 0, 0.335, 0], ["Cs", "4h", 0, 0.1664, 0.5], ["Am", "2d", 0, 0.5, 0.5], ["O", "4i", 0.3304, 0, 0.6898], ["O", "8j", 0.1769, 0.3849, 0.682]], "relaxed_in": "r²SCAN", "before_relaxation": {"source": "a guess, made by putting other elements into another crystal's structure, with its cell estimated from like compounds, by learned potentials and a fit to DFT's volumes", "left_out_as_compressed": true, "compared_with": "the relaxed cell, which is over 3% larger"}}, "values": {"formation_energy_eV_per_atom": -1.786, "energy_above_hull_meV_per_atom": 0, "cohesive_energy_eV_per_atom": 3.68, "band_gap_eV": 0.5, "gap_is_direct": false, "least_direct_gap_eV": 0.59, "density_g_per_cm3": 5.9, "volume_Å3_per_atom": 23.53, "magnetic_order": "ferromagnetic", "kind_of_order_is_decided_in_this_method": false, "net_moment_μB_per_formula_unit": 2.0, "formation_energy_with_spin_orbit_eV_per_atom": -1.873, "band_gap_with_spin_orbit_eV": 1.27, "dimensions_of_bonding": 3, "is_polar": false, "nearest_neighbours_Å": {"Am–O": 2.02, "Cs–O": 2.89}, "neighbours": {"Cs1": "6 O (4 at 2.94 and 2 at 3.66 Å)", "Cs2": "6 O (2 at 2.89, 2 at 2.93 and 2 at 3.74 Å) [4 more O at 4.46 to 4.48 Å]", "Cs3": "6 O (2 at 3.03, 2 at 3.05 and 2 at 3.06 Å)", "Am": "6 O (4 at 2.02 and 2 at 2.05 Å) [AmO₆ octahedron]", "O1": "1 Am at 2.05 Å and 5 Cs (2 at 2.89, 2 at 3.06 and 1 at 3.66 Å)", "O2": "1 Am at 2.02 Å and 5 Cs (4 at 2.93 to 3.05 and 1 at 3.74 Å)"}, "shortest_distances_of_other_pairs_Å": {"Cs–Am": 3.99, "Cs–Cs": 4.0}, "lowest_mixture_of_other_formulas": [{"formula": "Cs4AmO5", "space_group": "P-1", "share_of_atoms": 0.833, "formation_energy_eV_per_atom": -1.885, "structure_is_by_analogy": true}, {"formula": "Cs2O2", "space_group": "Immm", "share_of_atoms": 0.167, "formation_energy_eV_per_atom": -1.144, "structure_is_from": "the Materials Project"}], "energy_above_that_mixture_meV_per_atom": -25}, "notes_on_the_results": {"notes": ["The relaxed crystal is itself among the listed phases, one built by analogy with a form of Cs₅PuO₆.", "The magnetic order is undecided, since the lowest states are too close to rank with confidence.", "The gap depends on the order: in r²SCAN and on the same k-points, another state, with opposed spins and no net moment, has a gap that is 0.08 eV wider.", "The band gap is indirect, from a point near k = (0.32, 1, −0.39) to the zone-boundary point k = (0, 0, 0.5). Both edges of the gap belong to the majority spin. The least direct gap within one spin lies at the zone-boundary point k = (0, 1, 0). r²SCAN puts the filled 5f levels of americium too high and the empty ones too low, so the real gap may be much wider than r²SCAN's, as it was by 1.5 to 2 eV in our tests of three dioxides. Here k is in the reciprocal axes of the conventional cell.", "Spin–orbit coupling takes its largest spin moment from 2.48 to 0.23 μB."]}, "run_times": {"relaxation_and_ground_state": ["r²SCAN single point, 6 runs (12 atoms): from 17 s (80 k-points, light settings) to 87 s (36 k-points, spin-polarised) on 4 vCPUs (Intel Xeon), summing to 5.7 min.", "r²SCAN single point, 16 runs (spin-polarised): from 12 s (24 atoms, 40 k-points, light settings) to 57 s (12 atoms, 192 k-points) on 16 vCPUs, summing to 9.7 min.", "r²SCAN relaxation, 2 runs (12 atoms, 80 k-points): 24 s (6 steps) and 2.1 min (spin-polarised, 7 steps) on 16 vCPUs.", "r²SCAN single point with band energies, 2 runs (12 atoms, 162 k-points, spin-polarised): 30 s (bands at 20 k-points) and 49 s (bands at 148 k-points) on 16 vCPUs (AMD EPYC).", "r²SCAN single point with band energies (12 atoms, 40 k-points, bands at 16 k-points, spin-polarised): 60 s on 4 vCPUs (Intel Xeon).", "r²SCAN+SOC single point with band energies, 5 runs (12 atoms, 40 k-points): from 80 s (bands at 16 k-points) to 4.5 min (with a search for the band edges over many further k-points) on 16 vCPUs (AMD EPYC), summing to 15 min.", "Together these used 8.0 vCPU-hours."]}}